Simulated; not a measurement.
{"formula": "DyPd2Si", "space_group": "Pnma", "property": "relaxed structure and formation energy", "method": {"name": "r²SCAN", "program": "our DFT code", "known_error": "On compounds of trivalent lanthanides with 4f in the core in our tests, it missed measured volumes by 1.5% and five formation enthalpies by 0.1 eV per atom on average. Its competing phases and elements may have used one too. Put on one zero, their energies agreed within 0.13 meV per atom in nine of ten, but about one magnetic run in fifty ended in another state."}, "notes": ["A learned potential took the relaxation's first steps, and DFT finished it. No distortion of lower symmetry was looked for, except any that an order of spins or orbitals brings, so the crystal may be unstable against one.", "The hull is built from a list of measured and predicted phases of these elements, in the same method. Most of those were relaxed by a learned potential and then loosely by DFT, which in a few left the potential's cell as it was.", "The states at the Fermi level are averaged over about 0.1 eV.", "Our list of phases has no other structure of this formula, so none was compared.", "Dy is calculated as trivalent, with its 4f electrons held in the core, so their moment and levels are left out. Its PAW file is pslibrary's, regenerated with an added f projector that was set by agreement with VASP.", "Holding 4f in the core leaves false steps in formation energy from one lanthanide to the next. The energy above the hull mostly cancels these steps. A frozen 4f shell overstates the lanthanides' contraction. In our r²SCAN tests against measured cells, insulators' volumes were typically 2% too large with Pr or Nd and 1 to 2% too small with Dy to Tm, against 0.5% too large with Y, La or Lu."], "structure": {"cell": {"a": 7.306, "b": 6.921, "c": 5.509}, "sites": [["Dy", "4c", 0.0289, 0.25, 0.1434], ["Pd", "8d", 0.1773, 0.0517, 0.5932], ["Si", "4c", 0.3771, 0.25, 0.8563]], "relaxed_in": "r²SCAN", "before_relaxation": {"source": "a calculated one from the Materials Project", "space_group": "Pnma", "cell": {"a": 7.31, "b": 6.93, "c": 5.515}, "sites": [["Dy", "4c", 0.0289, 0.25, 0.1433], ["Pd", "8d", 0.1773, 0.0518, 0.5931], ["Si", "4c", 0.377, 0.25, 0.8566]]}}, "values": {"formation_energy_eV_per_atom": -1.023, "energy_above_hull_meV_per_atom": 0, "band_gap_eV": 0.0, "states_at_fermi_level_per_eV_per_atom": 0.34, "unenhanced_sommerfeld_coefficient_mJ_per_K2_per_mol_of_atoms": 0.8, "density_g_per_cm3": 9.62, "volume_Å3_per_atom": 17.41, "magnetic_order_without_4f_moments": "none", "dimensions_of_bonding": 3, "is_polar": false, "nearest_neighbours_Å": {"Pd–Si": 2.47, "Dy–Pd": 2.96}, "neighbours": {"Dy": "10 Pd at 2.96 to 3.50 Å and 3 Si (2 at 2.97 and 1 at 3.00 Å)", "Pd": "3 Si (1 at 2.47, 1 at 2.49 and 1 at 2.60 Å), 4 Pd (1 at 2.74, 1 at 2.88 and 2 at 3.04 Å) and 5 Dy at 2.96 to 3.50 Å", "Si": "6 Pd (2 at 2.47, 2 at 2.49 and 2 at 2.60 Å) and 3 Dy (2 at 2.97 and 1 at 3.00 Å)"}, "shortest_distances_of_other_pairs_Å": {"Dy–Dy": 3.83, "Si–Si": 3.84}, "lowest_mixture_of_other_formulas": [{"formula": "Dy2Pd5Si2", "space_group": "P4/mmm", "share_of_atoms": 0.75, "formation_energy_eV_per_atom": -1.001, "structure_is_from": "Alexandria"}, {"formula": "DyPdSi", "space_group": "Pmmn", "share_of_atoms": 0.25, "formation_energy_eV_per_atom": -1.068, "structure_is_by_analogy": true}], "energy_above_that_mixture_meV_per_atom": -6}, "notes_on_the_results": {"notes": ["The formation energy is relative to hcp Dy (taken without spin, though weak 5d moments would lower it by about 20 meV per atom), fcc Pd (ferromagnetic in r²SCAN, unlike the real metal; the moments lower it by about 10 meV per atom) and diamond Si.", "The relaxed crystal is itself among the listed phases, one from the Materials Project, and the Materials Project or the COD lists a sample in its space group.", "No lower state came from starting with parallel or opposed spins."]}, "run_times": {"relaxation_and_ground_state": ["The learned potential PET-OMat, first guess at the structure, which DFT may not use (16 atoms): 9 s on 4 vCPUs (AMD EPYC).", "Our DFT code, r²SCAN single point, 3 runs (16 atoms): from 14 s (120 k-points, light settings) to 22 s (128 k-points, light settings) on 4 vCPUs (AMD EPYC), summing to 56 s.", "Our DFT code, r²SCAN single point, 9 runs: from 11 s (16 atoms, 120 k-points, spin-polarised, light settings) to 31 s (32 atoms, 64 k-points, spin-polarised, light settings) on 16 vCPUs (AMD EPYC), summing to 2.8 min.", "Our DFT code, r²SCAN relaxation (16 atoms, 160 k-points, 5 steps): 15 s on 16 vCPUs (AMD EPYC).", "Our DFT code, r²SCAN single point with band energies (16 atoms, 160 k-points, bands at 170 k-points): 19 s on 16 vCPUs (AMD EPYC).", "Together these used 58 vCPU-minutes."]}}